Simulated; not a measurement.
{"formula": "C3H4KN7O", "space_group": "P2_1", "property": "infrared spectrum", "method": {"name": "r²SCAN+rVV10, from the harmonic vibrations at Γ and the Born charges, with the response to a field in r²SCAN", "program": "dft", "known_error": "In our tests of r²SCAN on 200 measured infrared and Raman lines of 41 crystals, half of the frequencies were within 1.6% and nine in ten within 7%, soft ones worst, but no intensity was compared with a measurement."}, "notes": ["By symmetry, the optical modes are 47A + 46B, seen in both Raman and infrared spectra.", "Only a few kinds of bond are examined in naming a mode's motion, so it may also stretch others.", "The lines are at their harmonic, transverse frequencies. Stability away from Γ wasn't calculated. Intensities are areas, averaged over directions and for a mole of the formula as it's written. A relative one has the largest as 100. Brackets give the direction of the field that is absorbed. Only the main shares of the kinetic energy are given.", "Harmonic stretches of bonds to H lie several per cent above the real ones.", "The remaining notes are on the crystal's structure and ground state.", "The gap in r²SCAN+rVV10 is typically 20 to 30% too narrow, by our tests."], "structure": {"cell": {"a": 3.61, "b": 12.369, "c": 7.589, "beta": 94.21}, "sites": [["K", "2a", 0.0134, 0, 0.165], ["C", "2a", 0.2068, 0.7942, 0.8429], ["C", "2a", 0.3597, 0.142, 0.8106], ["C", "2a", 0.3934, 0.7506, 0.0027], ["O", "2a", 0.4762, 0.5459, 0.5735], ["N", "2a", 0.038, 0.3092, 0.4167], ["N", "2a", 0.0788, 0.4017, 0.3354], ["N", "2a", 0.0725, 0.895, 0.8292], ["N", "2a", 0.1398, 0.739, 0.6923], ["N", "2a", 0.3669, 0.2399, 0.738], ["N", "2a", 0.4906, 0.6449, 0.024], ["N", "2a", 0.4778, 0.8116, 0.1445], ["H", "2a", 0.2544, 0.2661, 0.6133], ["H", "2a", 0.2491, 0.0714, 0.7418], ["H", "2a", 0.3308, 0.5062, 0.4805], ["H", "2a", 0.3495, 0.6145, 0.5917]], "relaxed_in": "r²SCAN+rVV10", "starting_structure": "a measured one from the Crystallography Open Database"}, "values": {"infrared_active_lines": 93, "strongest_line_cm-1": 2796, "its_intensity_km_per_mol": 5371, "total_intensity_km_per_mol": 10883, "highest_polar_longitudinal_frequency_cm-1": 3509, "lines": [{"frequency_cm-1": 53, "symmetry": "A (∥ b)", "relative_intensity": 0, "raman_active": true, "kinetic_energy": "N 50%, K 26%"}, {"frequency_cm-1": 55, "symmetry": "A (∥ b)", "relative_intensity": 0, "raman_active": true, "kinetic_energy": "N 60%, C 21%", "motion": "shifts C₃H₂N₇ groups"}, {"frequency_cm-1": 67, "symmetry": "A (∥ b)", "relative_intensity": 0, "raman_active": true, "kinetic_energy": "N 57%, C 23%", "motion": "shifts C₃H₂N₇ groups"}, {"frequency_cm-1": 83, "symmetry": "B (⊥ b)", "relative_intensity": 0, "raman_active": true, "kinetic_energy": "N 65%, K 16%"}, {"frequency_cm-1": 88, "symmetry": "A (∥ b)", "relative_intensity": 0, "raman_active": true, "kinetic_energy": "K 53%, N 24%, O 16%"}, {"frequency_cm-1": 92, "symmetry": "B (⊥ b)", "relative_intensity": 0, "raman_active": true, "kinetic_energy": "N 61%, C 19%, K 16%", "motion": "turns C₃H₂N₇ groups"}, {"frequency_cm-1": 98, "symmetry": "A (∥ b)", "relative_intensity": 0, "raman_active": true, "kinetic_energy": "N 71%, C 17%", "motion": "turns C₃H₂N₇ groups"}, {"frequency_cm-1": 104, "symmetry": "B (⊥ b)", "relative_intensity": 0, "raman_active": true, "kinetic_energy": "N 50%, K 27%"}, {"frequency_cm-1": 114, "symmetry": "B (⊥ b)", "relative_intensity": 0, "raman_active": true, "kinetic_energy": "N 56%, K 31%", "motion": "turns C₃H₂N₇ groups"}, {"frequency_cm-1": 115, "symmetry": "A (∥ b)", "relative_intensity": 0, "raman_active": true, "kinetic_energy": "N 68%, K 24%"}, {"frequency_cm-1": 125, "symmetry": "A (∥ b)", "relative_intensity": 0, "raman_active": true, "kinetic_energy": "N 50%, K 32%"}, {"frequency_cm-1": 127, "symmetry": "B (⊥ b)", "relative_intensity": 0, "raman_active": true, "kinetic_energy": "N 64%, O 16%", "motion": "bends C₃H₂N₇ groups"}, {"frequency_cm-1": 130, "symmetry": "A (∥ b)", "relative_intensity": 0, "raman_active": true, "kinetic_energy": "N 58%, O 23%"}, {"frequency_cm-1": 132, "symmetry": "B (⊥ b)", "relative_intensity": 0, "raman_active": true, "kinetic_energy": "N 66%, O 17%"}, {"frequency_cm-1": 140, "symmetry": "B (⊥ b)", "relative_intensity": 0, "raman_active": true, "kinetic_energy": "K 72%, N 15%"}, {"frequency_cm-1": 148, "symmetry": "B (⊥ b)", "relative_intensity": 0, "raman_active": true, "kinetic_energy": "N 58%, C 24%"}, {"frequency_cm-1": 157, "symmetry": "A (∥ b)", "relative_intensity": 0, "raman_active": true, "kinetic_energy": "O 48%, K 27%"}, {"frequency_cm-1": 162, "symmetry": "B (⊥ b)", "relative_intensity": 0, "raman_active": true, "kinetic_energy": "O 46%, K 42%"}, {"frequency_cm-1": 170, "symmetry": "A (∥ b)", "relative_intensity": 0, "raman_active": true, "kinetic_energy": "K 41%, N 32%"}, {"frequency_cm-1": 178, "symmetry": "B (⊥ b)", "relative_intensity": 0, "raman_active": true, "kinetic_energy": "N 46%, C 29%, O 17%", "motion": "bends C₃H₂N₇ groups"}, {"frequency_cm-1": 181, "symmetry": "A (∥ b)", "relative_intensity": 0, "raman_active": true, "kinetic_energy": "N 45%, C 35%", "motion": "bends C₃H₂N₇ groups"}, {"frequency_cm-1": 188, "symmetry": "B (⊥ b)", "relative_intensity": 0, "raman_active": true, "kinetic_energy": "N 61%, C 31%", "motion": "bends C₃H₂N₇ groups"}, {"frequency_cm-1": 190, "symmetry": "A (∥ b)", "relative_intensity": 0, "raman_active": true, "kinetic_energy": "N 52%, O 26%", "motion": "bends C₃H₂N₇ groups"}, {"frequency_cm-1": 195, "symmetry": "B (⊥ b)", "relative_intensity": 0, "raman_active": true, "kinetic_energy": "O 53%, N 21%", "motion": "shifts H₂O groups"}, {"frequency_cm-1": 206, "symmetry": "A (∥ b)", "relative_intensity": 0, "raman_active": true, "kinetic_energy": "O 40%, N 34%, C 17%"}, {"frequency_cm-1": 231, "symmetry": "B (⊥ b)", "relative_intensity": 0, "raman_active": true, "kinetic_energy": "O 67%, K 21%", "motion": "shifts H₂O groups"}, {"frequency_cm-1": 232, "symmetry": "A (∥ b)", "relative_intensity": 0, "raman_active": true, "kinetic_energy": "O 58%, K 21%", "motion": "shifts H₂O groups"}, {"frequency_cm-1": 404, "symmetry": "A (∥ b)", "relative_intensity": 0, "raman_active": true, "kinetic_energy": "N 67%, C 30%", "motion": "bends C₃H₂N₇ groups"}, {"frequency_cm-1": 405, "symmetry": "B (⊥ b)", "relative_intensity": 0, "raman_active": true, "kinetic_energy": "N 68%, C 30%", "motion": "bends C₃H₂N₇ groups"}, {"frequency_cm-1": 438, "symmetry": "B (⊥ b)", "relative_intensity": 0, "raman_active": true, "kinetic_energy": "N 81%, C 17%", "motion": "bends C₃H₂N₇ groups"}, {"frequency_cm-1": 439, "symmetry": "A (∥ b)", "relative_intensity": 0, "raman_active": true, "kinetic_energy": "N 81%, C 16%", "motion": "bends C₃H₂N₇ groups"}, {"frequency_cm-1": 498, "symmetry": "A (∥ b)", "relative_intensity": 0, "raman_active": true, "kinetic_energy": "N 74%, C 23%", "motion": "bends C₃H₂N₇ groups"}, {"frequency_cm-1": 498, "symmetry": "B (⊥ b)", "relative_intensity": 0, "raman_active": true, "kinetic_energy": "N 74%, C 23%", "motion": "bends C₃H₂N₇ groups"}, {"frequency_cm-1": 611, "symmetry": "A (∥ b)", "relative_intensity": 3, "raman_active": true, "kinetic_energy": "H 95%", "motion": "turns H₂O groups"}, {"frequency_cm-1": 625, "symmetry": "B (⊥ b)", "relative_intensity": 2, "raman_active": true, "kinetic_energy": "H 91%", "motion": "turns H₂O groups"}, {"frequency_cm-1": 660, "symmetry": "A (∥ b)", "relative_intensity": 0, "raman_active": true, "kinetic_energy": "N 61%, C 21%, H 18%", "motion": "bends C₃H₂N₇ groups"}, {"frequency_cm-1": 662, "symmetry": "B (⊥ b)", "relative_intensity": 0, "raman_active": true, "kinetic_energy": "N 59%, C 21%, H 20%", "motion": "bends C₃H₂N₇ groups"}, {"frequency_cm-1": 736, "symmetry": "B (⊥ b)", "relative_intensity": 1, "raman_active": true, "kinetic_energy": "N 50%, H 39%", "motion": "bends C₃H₂N₇ groups"}, {"frequency_cm-1": 738, "symmetry": "A (∥ b)", "relative_intensity": 0, "raman_active": true, "kinetic_energy": "C 34%, N 34%, H 30%", "motion": "bends C₃H₂N₇ groups"}, {"frequency_cm-1": 739, "symmetry": "A (∥ b)", "relative_intensity": 0, "raman_active": true, "kinetic_energy": "H 55%, N 31%"}, {"frequency_cm-1": 740, "symmetry": "B (⊥ b)", "relative_intensity": 2, "raman_active": true, "kinetic_energy": "N 48%, C 39%", "motion": "bends C₃H₂N₇ groups"}, {"frequency_cm-1": 746, "symmetry": "A (∥ b)", "relative_intensity": 0, "raman_active": true, "kinetic_energy": "N 86%", "motion": "bends C₃H₂N₇ groups"}, {"frequency_cm-1": 753, "symmetry": "B (⊥ b)", "relative_intensity": 3, "raman_active": true, "kinetic_energy": "N 53%, H 45%"}, {"frequency_cm-1": 797, "symmetry": "B (⊥ b)", "relative_intensity": 0, "raman_active": true, "kinetic_energy": "C 71%, N 29%", "motion": "bends C₃H₂N₇ groups"}, {"frequency_cm-1": 797, "symmetry": "A (∥ b)", "relative_intensity": 0, "raman_active": true, "kinetic_energy": "C 71%, N 29%", "motion": "bends C₃H₂N₇ groups"}, {"frequency_cm-1": 815, "symmetry": "A (∥ b)", "relative_intensity": 0, "raman_active": true, "kinetic_energy": "H 96%", "motion": "turns H₂O groups"}, {"frequency_cm-1": 818, "symmetry": "B (⊥ b)", "relative_intensity": 0, "raman_active": true, "kinetic_energy": "H 96%", "motion": "turns H₂O groups"}, {"frequency_cm-1": 908, "symmetry": "B (⊥ b)", "relative_intensity": 0, "raman_active": true, "kinetic_energy": "H 73%, C 25%", "motion": "bends C₃H₂N₇ groups"}, {"frequency_cm-1": 908, "symmetry": "A (∥ b)", "relative_intensity": 0, "raman_active": true, "kinetic_energy": "H 73%, C 25%", "motion": "bends C₃H₂N₇ groups"}, {"frequency_cm-1": 966, "symmetry": "A (∥ b)", "relative_intensity": 0, "raman_active": true, "kinetic_energy": "N 43%, H 41%, C 16%", "motion": "bends C₃H₂N₇ groups"}, {"frequency_cm-1": 969, "symmetry": "B (⊥ b)", "relative_intensity": 3, "raman_active": true, "kinetic_energy": "H 44%, N 41%, C 15%", "motion": "bends C₃H₂N₇ groups"}, {"frequency_cm-1": 995, "symmetry": "B (⊥ b)", "relative_intensity": 0, "raman_active": true, "kinetic_energy": "N 71%, C 19%", "motion": "bends C₃H₂N₇ groups"}, {"frequency_cm-1": 997, "symmetry": "A (∥ b)", "relative_intensity": 0, "raman_active": true, "kinetic_energy": "N 73%, C 19%", "motion": "bends C₃H₂N₇ groups"}, {"frequency_cm-1": 1014, "symmetry": "A (∥ b)", "relative_intensity": 0, "raman_active": true, "kinetic_energy": "H 58%, N 31%", "motion": "bends C₃H₂N₇ groups"}, {"frequency_cm-1": 1016, "symmetry": "B (⊥ b)", "relative_intensity": 2, "raman_active": true, "kinetic_energy": "H 55%, N 33%", "motion": "bends C₃H₂N₇ groups"}, {"frequency_cm-1": 1076, "symmetry": "A (∥ b)", "relative_intensity": 0, "raman_active": true, "kinetic_energy": "N 87%", "motion": "bends C₃H₂N₇ groups"}, {"frequency_cm-1": 1076, "symmetry": "B (⊥ b)", "relative_intensity": 0, "raman_active": true, "kinetic_energy": "N 91%", "motion": "bends C₃H₂N₇ groups"}, {"frequency_cm-1": 1078, "symmetry": "A (∥ b)", "relative_intensity": 0, "raman_active": true, "kinetic_energy": "N 88%"}, {"frequency_cm-1": 1081, "symmetry": "B (⊥ b)", "relative_intensity": 0, "raman_active": true, "kinetic_energy": "N 91%"}, {"frequency_cm-1": 1113, "symmetry": "B (⊥ b)", "relative_intensity": 0, "raman_active": true, "kinetic_energy": "N 81%, H 17%", "motion": "stretches N–N antisymmetrically"}, {"frequency_cm-1": 1119, "symmetry": "A (∥ b)", "relative_intensity": 0, "raman_active": true, "kinetic_energy": "N 96%", "motion": "stretches N–N antisymmetrically"}, {"frequency_cm-1": 1121, "symmetry": "A (∥ b)", "relative_intensity": 0, "raman_active": true, "kinetic_energy": "N 65%, H 32%"}, {"frequency_cm-1": 1133, "symmetry": "B (⊥ b)", "relative_intensity": 0, "raman_active": true, "kinetic_energy": "N 79%, H 18%", "motion": "stretches N–N antisymmetrically"}, {"frequency_cm-1": 1189, "symmetry": "A (∥ b)", "relative_intensity": 0, "raman_active": true, "kinetic_energy": "N 98%", "motion": "stretches N–N"}, {"frequency_cm-1": 1189, "symmetry": "B (⊥ b)", "relative_intensity": 0, "raman_active": true, "kinetic_energy": "N 96%", "motion": "stretches N–N"}, {"frequency_cm-1": 1208, "symmetry": "B (⊥ b)", "relative_intensity": 0, "raman_active": true, "kinetic_energy": "N 56%, H 28%, C 15%"}, {"frequency_cm-1": 1210, "symmetry": "A (∥ b)", "relative_intensity": 0, "raman_active": true, "kinetic_energy": "N 57%, H 28%"}, {"frequency_cm-1": 1231, "symmetry": "A (∥ b)", "relative_intensity": 0, "raman_active": true, "kinetic_energy": "N 78%", "motion": "stretches N–N symmetrically"}, {"frequency_cm-1": 1233, "symmetry": "B (⊥ b)", "relative_intensity": 0, "raman_active": true, "kinetic_energy": "N 79%", "motion": "stretches N–N symmetrically"}, {"frequency_cm-1": 1284, "symmetry": "A (∥ b)", "relative_intensity": 0, "raman_active": true, "kinetic_energy": "N 49%, C 38%", "motion": "stretches C–N"}, {"frequency_cm-1": 1288, "symmetry": "B (⊥ b)", "relative_intensity": 0, "raman_active": true, "kinetic_energy": "N 46%, C 39%", "motion": "stretches C–N"}, {"frequency_cm-1": 1312, "symmetry": "A (∥ b)", "relative_intensity": 0, "raman_active": true, "kinetic_energy": "N 50%, C 43%", "motion": "stretches C–N"}, {"frequency_cm-1": 1313, "symmetry": "B (⊥ b)", "relative_intensity": 2, "raman_active": true, "kinetic_energy": "N 50%, C 44%", "motion": "stretches C–N"}, {"frequency_cm-1": 1351, "symmetry": "A (∥ b)", "relative_intensity": 0, "raman_active": true, "kinetic_energy": "C 53%, N 43%", "motion": "stretches C–N"}, {"frequency_cm-1": 1352, "symmetry": "B (⊥ b)", "relative_intensity": 0, "raman_active": true, "kinetic_energy": "C 52%, N 43%", "motion": "stretches C–N"}, {"frequency_cm-1": 1411, "symmetry": "B (⊥ b)", "relative_intensity": 0, "raman_active": true, "kinetic_energy": "C 61%, N 32%", "motion": "stretches C–N antisymmetrically"}, {"frequency_cm-1": 1415, "symmetry": "A (∥ b)", "relative_intensity": 0, "raman_active": true, "kinetic_energy": "C 61%, N 32%", "motion": "stretches C–N antisymmetrically"}, {"frequency_cm-1": 1500, "symmetry": "A (∥ b)", "relative_intensity": 0, "raman_active": true, "kinetic_energy": "C 62%, N 25%", "motion": "stretches C–N"}, {"frequency_cm-1": 1503, "symmetry": "B (⊥ b)", "relative_intensity": 0, "raman_active": true, "kinetic_energy": "C 62%, N 25%", "motion": "stretches C–N"}, {"frequency_cm-1": 1596, "symmetry": "B (⊥ b)", "relative_intensity": 0, "raman_active": true, "kinetic_energy": "C 68%, H 23%"}, {"frequency_cm-1": 1597, "symmetry": "A (∥ b)", "relative_intensity": 0, "raman_active": true, "kinetic_energy": "C 58%, H 31%"}, {"frequency_cm-1": 1597, "symmetry": "A (∥ b)", "relative_intensity": 0, "raman_active": true, "kinetic_energy": "C 42%, H 39%, N 19%"}, {"frequency_cm-1": 1599, "symmetry": "B (⊥ b)", "relative_intensity": 0, "raman_active": true, "kinetic_energy": "H 46%, C 33%, N 21%"}, {"frequency_cm-1": 1638, "symmetry": "B (⊥ b)", "relative_intensity": 1, "raman_active": true, "kinetic_energy": "H 94%", "motion": "bends H₂O groups"}, {"frequency_cm-1": 1638, "symmetry": "A (∥ b)", "relative_intensity": 0, "raman_active": true, "kinetic_energy": "H 93%", "motion": "bends H₂O groups"}, {"frequency_cm-1": 2791, "symmetry": "A (∥ b)", "relative_intensity": 5, "raman_active": true, "kinetic_energy": "H 89%", "motion": "stretches N–H"}, {"frequency_cm-1": 2796, "symmetry": "B (⊥ b)", "relative_intensity": 100, "raman_active": true, "kinetic_energy": "H 89%", "motion": "stretches N–H"}, {"frequency_cm-1": 3259, "symmetry": "A (∥ b)", "relative_intensity": 2, "raman_active": true, "kinetic_energy": "H 91%", "motion": "stretches C–H"}, {"frequency_cm-1": 3260, "symmetry": "B (⊥ b)", "relative_intensity": 0, "raman_active": true, "kinetic_energy": "H 91%", "motion": "stretches C–H"}, {"frequency_cm-1": 3419, "symmetry": "B (⊥ b)", "relative_intensity": 8, "raman_active": true, "kinetic_energy": "H 96%", "motion": "stretches O–H symmetrically"}, {"frequency_cm-1": 3422, "symmetry": "A (∥ b)", "relative_intensity": 1, "raman_active": true, "kinetic_energy": "H 96%", "motion": "stretches O–H symmetrically"}, {"frequency_cm-1": 3459, "symmetry": "A (∥ b)", "relative_intensity": 31, "raman_active": true, "kinetic_energy": "H 92%", "motion": "stretches O–H antisymmetrically"}, {"frequency_cm-1": 3493, "symmetry": "B (⊥ b)", "relative_intensity": 19, "raman_active": true, "kinetic_energy": "H 92%", "motion": "stretches O–H antisymmetrically"}]}, "ground_state": {"method": "r²SCAN+rVV10", "program": "dft", "energy_above_hull_meV_per_atom": 187, "magnetic_order": "none"}, "notes_on_the_results": {"notes": ["The Born charges, as means over directions and each element's atoms, are 1.21 for K, 0.36 for C, −1.21 for O, −0.51 for N and 0.62 for H. A line's dipole needn't follow from the mean Born charges, since their principal values run from 0.08 to 0.95 for C, from −1.74 to −0.85 for O, from −1.72 to 0.09 for N and from 0.12 to 2.42 for H."]}, "run_times": {"this_property": ["r²SCAN+rVV10 finite-difference Γ-point phonons with their ground state (32 atoms, 30 k-points): 5.0 min on 16 vCPUs (AMD EPYC).", "r²SCAN DFPT permittivity and Born charges with their ground state (32 atoms, 30 k-points, further k-points of its own for the field's response): 17 s on 16 vCPUs (AMD EPYC).", "Together these used 85 vCPU-minutes."]}}